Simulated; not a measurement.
{"material": "amorphous Al₀.₈Zn₀.₂O₁.₄ on GaN", "family": "amorphous insulators on GaN and silicon carbide", "design": {"channel": "GaN", "host": "Al", "guest": "Zn", "share": 0.2, "nitrogen": 0}, "what": "one cell of amorphous Al₀.₈Zn₀.₂O₁.₄", "formula": "Al44Zn11O77", "method": "Quenched from the melt with the learned potential PET-MAD, which also gave the vibrations, and relaxed with its cell in r²SCAN (our DFT code). The gap with vibrations is from one snapshot, so its difference from the gap at rest is noisy. A gap is at Γ. It passes over one filled level for every 20 anions, and up to as many empty ones that are spread over fewer than ten atoms. Our DFT code is version 0.2.0, and VASP is version 6.6.1, in our patched build r10. PET-MAD gives forces in two ways, as the gradient of its energy and by a quicker direct prediction, which needn't agree with it. This cell was quenched with the gradient, and the glasses in the method's own check against measurements with the direct forces. The optical permittivity is from r²SCAN in VASP.", "check_against_measurements": {"summary": "Barriers for holes were compared with 18 photoemission values from three groups, mostly of simple oxides on GaN. A change of insulator within one group's values was 0.63 eV off, against 1.03 eV for predicting no change, but among the metal oxides alone it was hardly better than predicting no change. Barriers for electrons failed the same check (1.6 eV off, no better than no change), and oxynitrides, the interface's own dipole and the other properties are unchecked.", "properties": {"barrier for holes": {"bar": "missed, with an error in a change of 0.63 eV, where 0.5 was allowed and predicting no change gives 1.03", "least_change_taken_as_resolved": "0.65 eV"}}, "failed": {"barrier for electrons": "an error in a change of 1.63 eV, against a bar of 0.50 and 1.60 for predicting no change"}}, "known_limit": "Against 12 measured cases on GaN and SiC, ten of this method's conduction edges were within about 0.8 eV, as often high as low. MgO's was about 3 eV too low, and that of an oxide of Al and Ti 1.5 eV too high. So a change in the barrier for electrons between insulators was no better than predicting none.", "caveats": ["By our own rule, a cell is partly crystallised if its cations' strongest Bragg peak is over half a perfect crystal's. Glassy ones have 0.15 to 0.4 of it, and some lie between.", "The hybrid's gaps of these glasses can miss those of real films by about 2 eV either way. Silica's is 9.9 eV against a measured 8.9 (Afanas'ev and Stesmans, 2000), and MgO's barriers on GaN are 2.3 eV for holes and 0.1 for electrons, against a measured 1.2 and 2.8 (Supardan and colleagues, 2019)."], "quench_ps": 14.4, "partly_crystallised": false, "density_g_cm3": 3.278, "optical_permittivity_zz": 2.773, "gap_ev": {"r2scan": 3.597, "hse06": 4.762, "dielectric_dependent_pbe0": 6.626, "dielectric_dependent_pbe0_with_vibrations": 6.481}, "cations": {"Al": {"anions_around": 4.273, "median_bond_angstrom": 1.781}, "Zn": {"anions_around": 3.909, "median_bond_angstrom": 1.987}}, "largest_force_left_ev_angstrom": 0.022, "structure_from_learned_potential": {"lattice_angstrom": [[11.653, 0.0, 0.0], [0.0, 11.653, 0.0], [0.0, 0.0, 11.653]], "sites_fractional": [["Zn", 0.3724, 0.2217, 0.2431], ["O", 0.1577, 0.9633, 0.3919], ["Al", 0.7583, 0.9184, 0.2298], ["Al", 0.7679, 0.2572, 0.9916], ["O", 0.1226, 0.712, 0.8674], ["O", 0.0282, 0.0042, 0.6025], ["Al", 0.0781, 0.6786, 0.5727], ["O", 0.1512, 0.9485, 0.1412], ["O", 0.5246, 0.6409, 0.0248], ["O", 0.8234, 0.8603, 0.6651], ["Al", 0.0235, 0.5259, 0.3492], ["Zn", 0.1372, 0.8431, 0.7744], ["Al", 0.1662, 0.2839, 0.3146], ["O", 0.8433, 0.0439, 0.2584], ["O", 0.9327, 0.6459, 0.5998], ["O", 0.2325, 0.5708, 0.0421], ["Al", 0.1668, 0.5826, 0.8055], ["Al", 0.4079, 0.5151, 0.7441], ["O", 0.9643, 0.0081, 0.0284], ["O", 0.7875, 0.036, 0.5213], ["Zn", 0.4923, 0.205, 0.7245], ["Al", 0.9235, 0.3481, 0.1822], ["Al", 0.5869, 0.6956, 0.5869], ["O", 0.1524, 0.8051, 0.6129], ["Zn", 0.1747, 0.3827, 0.7035], ["Al", 0.8169, 0.7326, 0.5748], ["Al", 0.3828, 0.5352, 0.5287], ["O", 0.3587, 0.8892, 0.4906], ["O", 0.3047, 0.7897, 0.0312], ["O", 0.85, 0.3151, 0.879], ["Al", 0.1025, 0.3698, 0.9825], ["Al", 0.6962, 0.3434, 0.3403], ["O", 0.9217, 0.8471, 0.2208], ["O", 0.2702, 0.7844, 0.2908], ["Al", 0.5759, 0.3761, 0.8822], ["O", 0.1569, 0.2569, 0.4676], ["O", 0.2429, 0.0451, 0.6128], ["O", 0.4706, 0.1814, 0.3732], ["O", 0.9928, 0.4575, 0.4829], ["Al", 0.2555, 0.4751, 0.1691], ["O", 0.3165, 0.6406, 0.4459], ["O", 0.4418, 0.4428, 0.8711], ["O", 0.6386, 0.3305, 0.4879], ["O", 0.3158, 0.4538, 0.6384], ["O", 0.7336, 0.1117, 0.989], ["Zn", 0.6842, 0.4828, 0.1466], ["Al", 0.84, 0.072, 0.0995], ["Al", 0.2074, 0.9268, 0.5252], ["O", 0.8676, 0.227, 0.1086], ["O", 0.3142, 0.6129, 0.8081], ["Al", 0.8989, 0.2518, 0.7525], ["Al", 0.2569, 0.1922, 0.5741], ["Al", 0.6286, 0.7029, 0.3521], ["O", 0.9171, 0.6155, 0.2839], ["Al", 0.9488, 0.4969, 0.6421], ["Al", 0.6764, 0.9613, 0.9548], ["Al", 0.009, 0.308, 0.5023], ["O", 0.696, 0.9888, 0.7952], ["O", 0.6582, 0.5341, 0.8596], ["Zn", 0.8722, 0.481, 0.9418], ["O", 0.0838, 0.6608, 0.4249], ["Zn", 0.9132, 0.6592, 0.1203], ["O", 0.1352, 0.9941, 0.8367], ["O", 0.7725, 0.2101, 0.6754], ["O", 0.5912, 0.3495, 0.7286], ["Al", 0.1089, 0.0807, 0.7047], ["Al", 0.3938, 0.7792, 0.3903], ["O", 0.9006, 0.5418, 0.794], ["O", 0.5314, 0.9788, 0.0239], ["O", 0.4895, 0.5846, 0.6325], ["Al", 0.6984, 0.337, 0.6261], ["Al", 0.7078, 0.0702, 0.6604], ["O", 0.5732, 0.8343, 0.6531], ["Al", 0.5021, 0.9311, 0.1792], ["Al", 0.0186, 0.8894, 0.1165], ["O", 0.6642, 0.364, 0.0113], ["O", 0.7048, 0.194, 0.3283], ["O", 0.0967, 0.2093, 0.9816], ["O", 0.778, 0.5985, 0.0444], ["O", 0.5172, 0.216, 0.8911], ["O", 0.7867, 0.4568, 0.6336], ["O", 0.9008, 0.8216, 0.4682], ["Zn", 0.293, 0.9511, 0.0429], ["O", 0.7099, 0.6747, 0.4856], ["Al", 0.039, 0.0824, 0.9196], ["O", 0.9819, 0.4266, 0.06], ["Al", 0.6936, 0.837, 0.7515], ["Al", 0.9021, 0.9418, 0.5624], ["O", 0.3657, 0.9822, 0.2102], ["Zn", 0.3849, 0.5732, 0.9614], ["Zn", 0.4167, 0.7043, 0.1362], ["O", 0.2253, 0.353, 0.0711], ["O", 0.5167, 0.7235, 0.4528], ["Al", 0.4889, 0.4844, 0.2911], ["O", 0.8026, 0.4055, 0.2522], ["O", 0.1312, 0.4424, 0.8562], ["Al", 0.4755, 0.1275, 0.006], ["Al", 0.7563, 0.5511, 0.7491], ["O", 0.0368, 0.3597, 0.2829], ["Al", 0.1787, 0.7084, 0.0114], ["Al", 0.2085, 0.6587, 0.343], ["Al", 0.5772, 0.141, 0.2724], ["O", 0.7603, 0.9292, 0.0812], ["O", 0.109, 0.558, 0.6656], ["O", 0.3969, 0.2445, 0.5827], ["O", 0.5724, 0.3648, 0.2569], ["Al", 0.8876, 0.7559, 0.3341], ["O", 0.1777, 0.2212, 0.6995], ["O", 0.0461, 0.7462, 0.0727], ["Al", 0.2184, 0.1983, 0.0736], ["O", 0.5627, 0.0868, 0.6261], ["O", 0.7382, 0.7887, 0.2989], ["O", 0.9097, 0.2229, 0.4394], ["O", 0.2038, 0.1693, 0.2213], ["O", 0.5018, 0.1762, 0.1456], ["Al", 0.8196, 0.1192, 0.3912], ["O", 0.4969, 0.795, 0.2534], ["O", 0.3834, 0.5522, 0.2084], ["O", 0.152, 0.5478, 0.2599], ["Al", 0.2314, 0.9372, 0.2683], ["O", 0.3216, 0.1115, 0.0056], ["O", 0.9836, 0.3384, 0.657], ["Al", 0.4864, 0.2946, 0.4714], ["O", 0.6165, 0.9938, 0.2559], ["Zn", 0.4783, 0.9521, 0.5835], ["O", 0.6776, 0.7992, 0.9014], ["O", 0.4478, 0.4402, 0.4333], ["Al", 0.6566, 0.6557, 0.9579], ["O", 0.2897, 0.3646, 0.2816], ["O", 0.7124, 0.6835, 0.6944], ["O", 0.9786, 0.1321, 0.7907], ["O", 0.6092, 0.5767, 0.2755]]}, "structure_after_r2scan": {"lattice_angstrom": [[11.783, -0.243, 0.071], [-0.243, 11.769, 0.183], [0.071, 0.183, 11.473]], "sites_fractional": [["Zn", 0.3783, 0.2426, 0.2377], ["O", 0.1666, 0.9649, 0.391], ["Al", 0.7317, 0.9304, 0.2393], ["Al", 0.7716, 0.2535, 0.9889], ["O", 0.132, 0.7061, 0.8624], ["O", 0.0149, 0.0176, 0.6002], ["Al", 0.0785, 0.6884, 0.5758], ["O", 0.1542, 0.9501, 0.1357], ["O", 0.5218, 0.6343, 0.0199], ["O", 0.8277, 0.8536, 0.6723], ["Al", 0.0177, 0.5576, 0.3573], ["Zn", 0.1332, 0.8462, 0.7799], ["Al", 0.1686, 0.266, 0.3151], ["O", 0.833, 0.041, 0.2676], ["O", 0.9338, 0.646, 0.5927], ["O", 0.23, 0.5701, 0.0461], ["Al", 0.1715, 0.5797, 0.8001], ["Al", 0.4049, 0.5043, 0.7445], ["O", 0.9611, 0.0081, 0.0302], ["O", 0.7775, 0.0327, 0.5268], ["Zn", 0.4928, 0.2047, 0.724], ["Al", 0.9271, 0.3361, 0.188], ["Al", 0.5877, 0.6932, 0.5918], ["O", 0.1513, 0.8141, 0.6159], ["Zn", 0.1615, 0.376, 0.6997], ["Al", 0.8188, 0.7308, 0.5796], ["Al", 0.3834, 0.5297, 0.5259], ["O", 0.366, 0.8875, 0.4917], ["O", 0.3051, 0.7915, 0.0276], ["O", 0.8588, 0.3162, 0.8776], ["Al", 0.1065, 0.3653, 0.9847], ["Al", 0.6994, 0.3405, 0.3394], ["O", 0.9245, 0.8469, 0.2107], ["O", 0.2728, 0.7875, 0.2923], ["Al", 0.5787, 0.3745, 0.8817], ["O", 0.1532, 0.2515, 0.4712], ["O", 0.2375, 0.0458, 0.6121], ["O", 0.4655, 0.1903, 0.3727], ["O", 0.9913, 0.4619, 0.4734], ["Al", 0.2507, 0.4739, 0.1749], ["O", 0.3255, 0.6376, 0.441], ["O", 0.4431, 0.4338, 0.8738], ["O", 0.639, 0.3311, 0.4865], ["O", 0.3095, 0.449, 0.6375], ["O", 0.7411, 0.1082, 0.9811], ["Zn", 0.6935, 0.4744, 0.1419], ["Al", 0.8393, 0.0678, 0.1006], ["Al", 0.2204, 0.928, 0.5233], ["O", 0.8647, 0.2214, 0.111], ["O", 0.3183, 0.6022, 0.8081], ["Al", 0.9013, 0.2527, 0.7492], ["Al", 0.2558, 0.1937, 0.578], ["Al", 0.6343, 0.6997, 0.3594], ["O", 0.9096, 0.6325, 0.2922], ["Al", 0.9506, 0.4971, 0.6375], ["Al", 0.6754, 0.963, 0.9544], ["Al", 0.0057, 0.3124, 0.4778], ["O", 0.6967, 0.9841, 0.7941], ["O", 0.6588, 0.5279, 0.864], ["Zn", 0.8902, 0.4779, 0.9436], ["O", 0.0932, 0.6743, 0.4263], ["Zn", 0.9044, 0.6768, 0.122], ["O", 0.1248, 0.9941, 0.8371], ["O", 0.7705, 0.212, 0.6788], ["O", 0.5939, 0.3519, 0.7253], ["Al", 0.1016, 0.0809, 0.7018], ["Al", 0.4002, 0.781, 0.3873], ["O", 0.9021, 0.5444, 0.7939], ["O", 0.5302, 0.9828, 0.0211], ["O", 0.4882, 0.5785, 0.6307], ["Al", 0.7021, 0.3372, 0.6246], ["Al", 0.7034, 0.0735, 0.6636], ["O", 0.5772, 0.8283, 0.6587], ["Al", 0.4957, 0.9318, 0.1736], ["Al", 0.0233, 0.8899, 0.1084], ["O", 0.6697, 0.3548, 0.0093], ["O", 0.6961, 0.1925, 0.3266], ["O", 0.1008, 0.2073, 0.9829], ["O", 0.78, 0.5987, 0.045], ["O", 0.5233, 0.2151, 0.8887], ["O", 0.7919, 0.4568, 0.6345], ["O", 0.8982, 0.8291, 0.4702], ["Zn", 0.2933, 0.951, 0.0352], ["O", 0.7107, 0.6714, 0.4915], ["Al", 0.0371, 0.0853, 0.9194], ["O", 0.9896, 0.4181, 0.0651], ["Al", 0.6967, 0.833, 0.7559], ["Al", 0.8951, 0.9452, 0.5654], ["O", 0.3653, 0.9827, 0.2021], ["Zn", 0.3832, 0.5591, 0.9639], ["Zn", 0.4184, 0.7035, 0.1271], ["O", 0.2292, 0.352, 0.0717], ["O", 0.5232, 0.7334, 0.4541], ["Al", 0.4957, 0.4904, 0.2865], ["O", 0.8106, 0.4024, 0.2517], ["O", 0.1289, 0.4404, 0.854], ["Al", 0.4747, 0.1281, 0.0049], ["Al", 0.7589, 0.5464, 0.752], ["O", 0.034, 0.3178, 0.2914], ["Al", 0.1804, 0.706, 0.0097], ["Al", 0.2157, 0.6574, 0.3431], ["Al", 0.5666, 0.1423, 0.2742], ["O", 0.747, 0.9327, 0.0898], ["O", 0.1086, 0.5638, 0.6611], ["O", 0.3969, 0.2453, 0.5867], ["O", 0.5799, 0.3749, 0.2525], ["Al", 0.8816, 0.7724, 0.3338], ["O", 0.1783, 0.2172, 0.7051], ["O", 0.0486, 0.7492, 0.0647], ["Al", 0.2243, 0.196, 0.0697], ["O", 0.5601, 0.0853, 0.6295], ["O", 0.7346, 0.7999, 0.3067], ["O", 0.8845, 0.2335, 0.4493], ["O", 0.2185, 0.1639, 0.2198], ["O", 0.5003, 0.1818, 0.1433], ["Al", 0.8078, 0.1218, 0.3957], ["O", 0.4923, 0.7959, 0.2448], ["O", 0.3835, 0.5488, 0.2071], ["O", 0.1459, 0.5462, 0.2676], ["Al", 0.2336, 0.9368, 0.2643], ["O", 0.3231, 0.113, 0.9974], ["O", 0.9881, 0.3423, 0.6505], ["Al", 0.4871, 0.298, 0.4731], ["O", 0.5994, 0.9974, 0.2627], ["Zn", 0.4868, 0.9445, 0.5866], ["O", 0.68, 0.7965, 0.908], ["O", 0.4515, 0.4406, 0.4308], ["Al", 0.6574, 0.6498, 0.9594], ["O", 0.2825, 0.3646, 0.2867], ["O", 0.7129, 0.6787, 0.7001], ["O", 0.9762, 0.135, 0.7914], ["O", 0.6129, 0.5854, 0.2729]]}, "run_times": ["r²SCAN and HSE06 on the channel's crystal in our DFT code (4 atoms): 11 s on 16 vCPUs (Intel Xeon).", "melt and quench of the insulator on the channel with PET-MAD, 10 runs (309 atoms): 706 to 2,311 s each on 16 vCPUs (AMD EPYC, Intel Xeon).", "r²SCAN relaxation of the stack in our DFT code, 10 runs (399 atoms): 346 to 827 s each on 16 vCPUs (AMD EPYC, Intel Xeon).", "melt, quench and vibrations of the glass with PET-MAD, on its energy's gradient, 6 runs (132 atoms): 2,473 to 5,121 s each on 4 vCPUs (AMD EPYC, Intel Xeon).", "r²SCAN relaxation of the glass in our DFT code, 6 runs (132 atoms): 145 to 935 s each on 16 vCPUs (AMD EPYC, Intel Xeon).", "levels of the glass in our DFT code, once with HSE06 and twice with dielectric-dependent PBE0, 6 runs (132 atoms): 199 to 347 s each on 16 vCPUs (AMD EPYC, Intel Xeon)."]}